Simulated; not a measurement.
{"formula": "MgAl(HPO4)(PO4)·2H2O", "space_group": "P2_1", "property": "spin–orbit splittings at the band edges", "method": {"name": "r²SCAN with spin–orbit coupling", "program": "dft", "known_error": "In our tests on 11 semiconductors with no atom heavier than tellurium, r²SCAN's split-off energies were typically 5% under the measured ones (in Carrier and Wei, arXiv:cond-mat/0403409), while its gaps are usually too narrow, and its spin splittings have had only one test against measurement (Sakano et al., arXiv:1205.3005)."}, "notes": ["The bands, and so the gap, were made self-consistent with spin–orbit coupling, with no atom moved.", "Coordinates of k are in the reciprocal axes of the conventional cell.", "The remaining notes are on the crystal's structure and ground state.", "The gap in r²SCAN is typically 20 to 30% too narrow, by our tests."], "values": {"r²SCAN_gap_without_the_coupling_eV": 6.02, "r²SCAN_gap_with_the_coupling_eV": 6.02, "valence_top_at": "zone-boundary point k = (0.5, 0, −0.5)", "conduction_bottom_at": "Γ", "valence_spin_splitting_meV": 0, "valence_spin_splitting_coefficient_α_eV_Å": "under 0.05", "conduction_spin_splitting_meV": 0, "conduction_spin_splitting_coefficient_α_eV_Å": "under 0.05"}, "structure": {"cell": {"a": 4.986, "b": 7.767, "c": 9.933, "beta": 102.92}, "sites": [["Mg", "2a", 0.0132, -0.0058, 0.3484], ["Al", "2a", 0.2249, 0.5403, 0.1265], ["H", "2a", 0.249, 0.1447, 0.1678], ["H", "2a", 0.25, 0.7367, 0.8297], ["H", "2a", 0.2484, 0.8252, 0.6893], ["H", "2a", 0.2847, 0.2741, 0.4934], ["H", "2a", 0.4143, 0.9739, 0.2054], ["P", "2a", 0.3087, 0.2571, 0.9201], ["P", "2a", 0.3614, 0.6092, 0.4353], ["O", "2a", 0.1129, 0.1029, 0.8838], ["O", "2a", 0.1583, 0.7379, 0.7327], ["O", "2a", 0.2106, 0.7767, 0.4128], ["O", "2a", 0.2337, 0.0281, 0.1996], ["O", "2a", 0.238, 0.4775, 0.5165], ["O", "2a", 0.252, 0.3377, 0.054], ["O", "2a", 0.2853, 0.3826, 0.8035], ["O", "2a", 0.3297, 0.149, 0.4823], ["O", "2a", 0.3942, 0.6851, 0.0372], ["O", "2a", 0.3983, 0.5234, 0.2989]], "relaxed_in": "r²SCAN", "starting_structure": "a calculated one from the Materials Cloud three-dimensional crystals database, as copied in the data set Massive Atomic Diversity"}, "ground_state": {"method": "r²SCAN", "program": "dft", "energy_above_hull_meV_per_atom": 8, "magnetic_order": "none"}, "notes_on_the_results": {"notes": ["Without the coupling, neither edge is a threefold level that lies clear of the other bands, so no split-off energy is given.", "Spins at the valence edge: the band's two branches lie within 1 meV of each other. Near the zone-boundary point k = (0.5, 0, −0.5) they have no splitting that is linear in k, or one with a coefficient under 0.05 eV Å. The fit gives about 0.010, which is too small to be resolved here.", "Spins at the conduction edge: the band's two branches lie within 1 meV of each other. Near Γ they have no splitting that is linear in k, or one with a coefficient under 0.05 eV Å."]}, "run_times": {"this_property": ["r²SCAN+SOC single point with band energies (38 atoms, 30 k-points, with a search for the band edges over many further k-points): 2.8 min on 16 vCPUs (AMD EPYC)."]}}